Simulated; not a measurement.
{"formula": "LaAl", "space_group": "Cmcm", "property": "surface energy and work function", "of": {"face": "(1 1 0)", "terminations": ["half a plane of La, with La at 0.17 Å beneath it as cut", "half a plane of La, with Al at 1.11 Å beneath it as cut"]}, "method": {"name": "r²SCAN on a slab", "program": "dft", "known_error": "In our r²SCAN tests, work functions were 0.2 eV too low on average and up to 0.7 (37 faces of 16 crystals), and five elements' mean surface energies within 21% of measurement; compounds' are untested."}, "notes": ["The surface stress is rough: in our test on one face of a metal, it went from 0.8 to 1.9 N/m with the mesh and the thickness.", "The cut leaves half of one plane on each side, and a face that ends in a whole plane can have very different values.", "The cut breaks 28.3 La–Al (3.25 to 3.61 Å) and 9.9 La–La (3.35 to 3.84 Å) bonds per nm², for the two new faces together.", "The slab's two sides differ, so its energy and stress are their means, and any pair of numbers is in the order of the terminations.", "The slab is bare and stoichiometric. A learned potential (PET-OMat) chose its cut and starting positions, from which r²SCAN relaxed it, with its middle held. A reconstruction may have been missed, and no other thickness was tried."], "caution": "Some of these results are doubtful; see the notes after them.", "values": {"mean_surface_energy_J_per_m2": 1.15, "work_function_eV": [2.69, 2.84], "mean_tensile_surface_stress_averaged_over_directions_N_per_m": 0.9, "outer_atoms_move_out_from_slab_middle_A": [{"La": -0.18}, {"La": -0.41}]}, "structure": {"cell": {"a": 9.473, "b": 7.793, "c": 5.756}, "sites": [["La", "8g", 0.1769, 0.3374, 0.25], ["Al", "4a", 0, 0, 0], ["Al", "4c", 0, 0.6989, 0.25]], "relaxed_in": "r²SCAN", "starting_structure": "a calculated one from the Materials Project", "slab": {"atoms": 48, "thickness_A": 18.1, "surface_cell": {"a": 8.41, "b": 8.41, "gamma": 86.4}}}, "ground_state": {"method": "r²SCAN", "program": "dft", "energy_above_hull_meV_per_atom": 0, "magnetic_order": "none"}, "notes_on_the_results": {"notes": ["Those differ slightly, which adds to the error of any difference between the runs, and can by itself fail a check.", "Another cut of this face gives 1.11 J/m², as the mean of its two sides."]}, "run_times": {"this_property": ["The learned potential PET-OMat, first guess at the structure, which DFT may not use (8 atoms): 9 s on 4 vCPUs (Intel Xeon).", "The learned potential PET-OMat, screening and relaxations of candidate slabs, 3 runs (at most 112 atoms): from 37 s (1 face) to 2.8 min (13 faces) on 16 vCPUs (AMD EPYC), summing to 4.5 min.", "r²SCAN relaxation in a fixed cell (24 atoms, 35 k-points, cell with vacuum, 6 steps): 51 s on 4 vCPUs (AMD EPYC 9R45).", "r²SCAN relaxation in a fixed cell, 4 runs (cell with vacuum): from 29 s (24 atoms, 36 k-points, 5 steps) to 2.7 min (48 atoms, 25 k-points, 6 steps) on 16 vCPUs, summing to 5.1 min.", "r²SCAN single point (24 atoms, 70 k-points, cell with vacuum): 2.4 min on 4 vCPUs (Intel Xeon).", "r²SCAN single point, 2 runs: 45 s (8 atoms, 980 k-points) and 4.4 min (48 atoms, 42 k-points, cell with vacuum) on 4 vCPUs (Intel Xeon).", "r²SCAN single point, 7 runs: from 9 s (8 atoms, 972 k-points) to 1.8 min (24 atoms, 90 k-points, cell with vacuum) on 16 vCPUs, summing to 5.3 min.", "Together these used 4.5 vCPU-hours.", "These runs were for 5 cuts of its faces together."]}}